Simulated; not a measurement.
{"property": "capture of carriers at a defect's level", "host": "SiGe, ordered as zinc blende (the real alloy is random)", "formula": "SiGe", "space_group": "F-43m", "defect": "Pt on a site of Si", "symbol": "Pt_Si", "level": "(0/-1)", "series": ["Capture at the levels of Pt_Si in SiGe, ordered as zinc blende (the real alloy is random)", "Capture at the (0/-1) level of Pt_Si in SiGe, ordered as zinc blende (the real alloy is random), alone and with a neighbouring defect", "Capture at the (0/-1) level of defects on a site of Si in SiGe, ordered as zinc blende (the real alloy is random)", "Capture at the (0/-1) level of Pt on a group-IV site, in several hosts"], "method": "Every value is calculated by DFT, and not measured, in our plane-wave PAW DFT code. Each is under its method's name: the screened hybrid HSE06; DD-r²SCAN, which is r²SCAN with a share of 1/ε∞ = 0.081 of unscreened exact exchange; the middle-range hybrid HISS; or plain r²SCAN, whose gap is too narrow. The cell has 216 sites, on r²SCAN's lattice, with a shifted 2×2×2 k-mesh and smooth cutoffs centred on 360 eV (HSE06 and HISS) and 570 eV (DD-r²SCAN and r²SCAN). The defect's runs and the band edges take large frozen cores for Ge. Each charge's start came from a search of many sites, shapes and spins in r²SCAN and HSE06. HSE06 relaxed those starts. To find two states that a downhill path joins, one charge's structure is then given the other charge and relaxed. Each method relaxed both states at those spins, and followed each along the line through the minima, with closed shells kept unpolarised. Lower electronic states were searched for at both minima's structures, and not at the other points. The points take a looser SCF tolerance than the default, which moved a test's energy by under 0.2 meV. Where the carrier leaves its orbital on the defect, the difference of the two curves is extended as a straight line. Levels have Kumagai and Oba's correction (Phys. Rev. B 89, 195205), and count from that method's own band edges. Cross-sections follow Alkauskas, Yan and Van de Walle (Phys. Rev. B 90, 075202), on each method's anharmonic curves. All take HSE06's electron–phonon coupling with the bands within 26 meV of the edge, uncorrected for the cell's charge, and a point charge's Sommerfeld factor at HSE06's harmonic mean mass. That analysis is by our own code. There is no spin–orbit coupling, dispersion term, vibrational entropy or narrowing of the gap by vibrations.", "lab_check": {"result": "This kind missed most of the marks that were set before it was compared with measurements. Only its levels passed. The figures are HSE06's, mostly for Si, Ge and GaN, and no gate oxide or silicon nitride was checked.", "levels": "Passed in HSE06 and DD-r²SCAN, and missed in the other two. 55 of 57 were found, and missed by 0.13 eV on average (10% of the gap), and by up to 0.67. DD-r²SCAN's missed by 0.13, HISS's by 0.18 and r²SCAN's by 0.28. Differences within a host missed by 0.14 eV, which is 90% of their mean size, though those over 0.2 eV had the right sign in 93% of pairs. The only three in oxides (Ga₂O₃ and ZnO) were all about 0.4 eV too shallow (34 to 71% of their depth). HSE06's gaps of GaN and AlN are 8% too narrow, and the other hybrids' 5 to 16% too wide. Oxides' gaps may be further off.", "relaxation_energies": "Missed. 20 were too large by 0.17 eV on average (53% of the measured mean), as an offset and not a factor, and the other hybrids' were larger still. In GaN about 0.07 eV of that comes from how the measured ones are defined. Changes within a host were good to 28%, and those over 0.1 eV had the right sign in 96% of pairs. Ten phonon energies were 37% too low, largely as they leave out the ions beyond the cell.", "light": "Missed. All 16 energies were too low, by 0.45 eV on average (17%; DD-r²SCAN's missed by 12% and HISS's by 11%) and by up to 1.3 in ZnO, though changes over 0.2 eV within a host all had the right sign. Ten widths in GaN were within 11% on average, but their order was unreliable.", "cross_sections": "Missed badly. 30 of 44 got a value. The 16 that release under three times their relaxation energy were off by a median factor of 10, and by up to 10⁵. The other 14 were off by a median factor of about 6,000, and by up to 10¹⁰ or more, nearly all too low, as were all 7 at attractive centres.", "barriers": "Missed. The cross-sections' own had a value for only 11, which missed by 0.02 eV on average, or as much as their size. Of the 16 classical barriers on the curves, 8 were under 0.1 eV, and the rest were 0.12 to 2.3 eV. So a high barrier or a small cross-section here doesn't show that the real capture is slow."}, "known_error": "A random sample, of 69 levels of 25 defects, was repeated in HSE06 in a cell about twice as large, at one k-point. In gaps over 2 eV the levels moved by 0.3% of the gap on average, the relaxation energies by 1.5% of their mean and the barriers by 5% of theirs. In narrower gaps those were 1.3%, 7% and 27%, the last mostly in a few cases. Cross-sections typically moved under twofold, but at worst by over 10⁵ (in Ge). By the later, fuller set of those repeats, about one in nine distances between the minima, and one in seven Huang–Rhys factors, moved by 10% or more. Searching 26 crossings in all coordinates changed their barriers by about 20% of their mean, and lowered 5 by over 0.1 eV. In a small cell, VASP's HSE06 repeated 172 sums of the two relaxation energies to 0.3% of their mean in the wider gaps, and to 0.5% in the narrower. In one more it ended in another electronic state, and was 55% higher. A barrier that rests on an extended curve is rough. Searching 47 defects again, with three times the random moves, found a state that was over 0.1 eV lower at 5 of their 154 stable charges (3%), all in oxides.", "definitions": "Q is the mass-weighted distance along the straight line from the higher charge's minimum (x = 0) to the lower's (x = 1). A charge's relaxation energy is its energy at the other's structure above its own minimum. Its phonon energy is from the cell's curvature along Q about that minimum, and its Huang–Rhys factor counts the phonons in its relaxation. A barrier on the curves is the least classical energy at which the two states meet, with the carrier at its band's edge. Tunnelling or a crossing off the line can make a real activation energy far lower, and a repulsive centre's field adds to it. Marcus's is (released − λ)²/4λ, for the mean relaxation energy λ, where the two are within twofold. A capture is inverted if it releases more than the final charge's relaxation energy. Light's energies are vertical ones, between the level and that band's edge. They're given where they lie in the gap and both charges keep the carrier on the defect, and don't show that it glows. A width is at half height, for a Gaussian. It takes one vibration along the line for all those in the cell, and so is narrower than they would give wherever soft and stiff ones both take part. A cross-section is for direct capture by many phonons alone, into one final structure, and is the coefficient over √(3kT/m), with the density-of-states mass. It leaves out capture through excited or hydrogen-like states, other vibrations, Auger capture and light, so a real one can be far larger. The carrier is taken to be in its band, though many oxides trap holes by themselves. A host's atom between the sites, with an empty site beside it, has sometimes just swung aside by about 1 Å, with its bonds whole. A small v is a vacancy.", "notes_with_values_in_HSE06_unless_they_name_another_method": ["Some of these results are doubtful; see the notes after them."], "band_gap_eV": {"HSE06": 1.09, "DD-r²SCAN": 1.1, "HISS": 1.35, "r²SCAN": 0.77}, "level_above_valence_band_eV": {"HSE06": 0.66, "DD-r²SCAN": 0.68, "HISS": 0.81, "r²SCAN": 0.53}, "distance_between_the_minima_u½Å": {"HSE06": 3.48, "DD-r²SCAN": 3.19, "HISS": 3.34, "r²SCAN": 3.1}, "longest_move_of_an_atom_Å": {"HSE06": 0.16, "DD-r²SCAN": 0.15, "HISS": 0.16, "r²SCAN": 0.14}, "states": [{"charge": 0, "net_spin_μB": 2, "structure_in_HSE06": "One Pt lies on a 4-fold site of Si, with 4 Ge at 2.42 Å.", "relaxation_energy_eV": {"HSE06": 0.18, "DD-r²SCAN": 0.16, "HISS": 0.2, "r²SCAN": 0.14}, "phonon_energy_meV": {"HSE06": 11, "DD-r²SCAN": 13, "HISS": 13, "r²SCAN": 11}, "Huang_Rhys_factor": {"HSE06": 16.0, "DD-r²SCAN": 13.0, "HISS": 15.0, "r²SCAN": 13.0}}, {"charge": -1, "net_spin_μB": 1, "structure_in_HSE06": "One Pt lies on a 4-fold site of Si, with 4 Ge at 2.38 to 2.41 Å.", "relaxation_energy_eV": {"HSE06": 0.16, "DD-r²SCAN": 0.1, "HISS": 0.17, "r²SCAN": 0.07}, "phonon_energy_meV": {"HSE06": 11, "DD-r²SCAN": 11, "HISS": 12, "r²SCAN": 11}, "Huang_Rhys_factor": {"HSE06": 15.0, "DD-r²SCAN": 9.1, "HISS": 15.0, "r²SCAN": 6.5}}], "electron_capture": {"reaction": "Pt_Si(0) + e⁻ → Pt_Si(-1)", "centre": "neutral", "energy_released_eV": {"HSE06": 0.43, "DD-r²SCAN": 0.42, "HISS": 0.54, "r²SCAN": 0.24}, "barrier_rests_on_an_extended_curve_in": "HSE06 and r²SCAN", "barrier_on_the_curves_eV": {"HSE06": 0.14, "DD-r²SCAN": "not found, as the level stops moving", "HISS": "not found, as too few points count", "r²SCAN": 0.02}, "Marcus's_barrier_eV": {"HSE06": 0.1, "DD-r²SCAN": 0.16, "HISS": 0.17}, "emitted_light_eV": {"HSE06": 0.27, "DD-r²SCAN": 0.32, "HISS": 0.36, "r²SCAN": 0.17}, "its_width_at_0_K_eV": {"HSE06": 0.09, "HISS": 0.1}, "absorbed_light_that_frees_the_carrier_eV": {"HSE06": 0.61, "DD-r²SCAN": 0.59, "HISS": 0.73, "r²SCAN": 0.39}, "direct_multiphonon_cross_section_at_300_K_cm²": {"HSE06": 1.6e-17, "r²SCAN": 5.5e-16}, "in_HSE06": {"coupling_eV_per_u½Å": 0.0026, "coupling_taken_at": "Pt_Si(-1)", "Sommerfeld_factor_at_300_K": 1.0, "coefficient_at_300_K_cm³_per_s": 3.2e-10, "cross_section_cm²": {"150 K": 6.1e-19, "450 K": 5.4e-17}, "its_activation_energy_near_300_K_eV": 0.1}}, "hole_capture": {"reaction": "Pt_Si(-1) + h⁺ → Pt_Si(0)", "centre": "attractive", "energy_released_eV": {"HSE06": 0.66, "DD-r²SCAN": 0.68, "HISS": 0.81, "r²SCAN": 0.53}, "barrier_rests_on_an_extended_curve_in": "HSE06, DD-r²SCAN, HISS and r²SCAN", "barrier_on_the_curves_eV": {"HSE06": 0.35, "DD-r²SCAN": 0.44, "HISS": 0.65, "r²SCAN": 0.28}, "Marcus's_barrier_eV": {"HSE06": 0.35, "DD-r²SCAN": 0.56, "HISS": 0.53}, "emitted_light_eV": {"HSE06": 0.48, "DD-r²SCAN": 0.51, "HISS": 0.62, "r²SCAN": 0.39}, "its_width_at_0_K_eV": {"HSE06": 0.1, "DD-r²SCAN": 0.1, "HISS": 0.11, "r²SCAN": 0.09}, "absorbed_light_that_frees_the_carrier_eV": {"HSE06": 0.82, "DD-r²SCAN": 0.78, "HISS": 0.99, "r²SCAN": 0.6}, "doubts_on_the_cross_section": "In HSE06 the capture releases over three times its relaxation energy, where one vibration gives far too little, and other routes usually take over. An attractive centre often captures much faster through its hydrogen-like states.", "direct_multiphonon_cross_section_at_300_K_cm²": {"HSE06": 2.7e-18, "DD-r²SCAN": 1.8e-19, "HISS": 4.6e-22, "r²SCAN": 2.6e-17}, "its_range_among_the_hybrids_in_decades": 3.8, "in_HSE06": {"coupling_eV_per_u½Å": 0.014, "coupling_taken_at": "Pt_Si(0)", "Sommerfeld_factor_at_300_K": 5.4, "coefficient_at_300_K_cm³_per_s": 4.7e-11, "cross_section_cm²": {"150 K": 1.8e-21, "450 K": 6.4e-17}, "its_activation_energy_near_300_K_eV": 0.23}}, "agreement_between_methods": {"the_level_lies": {"in the gap's upper half": "HSE06, DD-r²SCAN, HISS and r²SCAN"}, "the_lower_barrier_on_the_curves_is": {"the electron's": "HSE06 and r²SCAN"}, "the_electron's_capture_is": {"inverted": "HSE06, DD-r²SCAN, HISS and r²SCAN"}, "the_hole's_capture_is": {"inverted": "HSE06, DD-r²SCAN, HISS and r²SCAN"}, "range_of_λ_among_the_hybrids_as_percent_of_its_mean": 32}, "atoms_in_HSE06": {"orbital_that_takes_the_carrier": "By Löwdin's projections at x = 0.5 and one k-point, which can make like atoms differ, it has 20% on Ge4 (mostly p), 20% on Ge3 (mostly p) and 15% on Pt1 (mostly d), and 9% on the half of the atoms that is furthest from the defect.", "bonds_and_near_distances_that_change_most_Å_from_0_to_-1": ["Si2–Ge3 2.377 → 2.334", "Ge4–Si1 2.377 → 2.334", "Ge4–Pt1 2.419 → 2.383", "Ge3–Pt1 2.419 → 2.383", "Si2–Ge6 2.394 → 2.366", "Si1–Ge5 2.394 → 2.366"], "columns": "atom | place at x = 0, in Å from the defect's middle | move to x = 1, in Å | moments at x = 0 and 1, in μB", "nearest_atoms": ["Pt1 | 0.00 0.00 0.00 | 0.00 -0.16 0.00 | 0.49 0.27", "Ge1 | -1.43 1.32 1.43 | 0.06 -0.05 -0.06 | 0.14 0.11", "Ge2 | 1.43 1.32 -1.43 | -0.06 -0.05 0.06 | 0.15 0.11", "Ge3 | -1.43 -1.32 -1.43 | -0.07 0.08 -0.07 | 0.15 0.02", "Ge4 | 1.43 -1.32 1.43 | 0.07 0.08 0.07 | 0.15 0.02", "Si1 | 2.82 0.02 2.82 | 0.07 0.00 0.07 | 0.04 0.00", "Si2 | -2.82 0.02 -2.82 | -0.07 0.00 -0.07 | 0.04 0.00", "Ge5 | 4.19 -1.39 4.19 | 0.05 0.00 0.05 | 0.03 0.00", "Ge6 | -4.19 -1.39 -4.19 | -0.05 0.00 -0.05 | 0.03 0.00"]}, "curves_in_HSE06": {"columns": "x | Q in u½Å | the cell's energy in eV above its own minimum, of Pt_Si(0) | of Pt_Si(-1). Brackets mark a point that the curve leaves out, as one charge's electrons are changing their state there or before it, and a dash one that wasn't obtained.", "points": ["-4.08 | -14.21 | (2.558) | –", "-3.32 | -11.55 | (1.657) | –", "-1.79 | -6.22 | (0.403) | –", "-0.87 | -3.04 | 0.144 | (0.274)", "0.00 | 0.00 | 0.000 | 0.161", "0.25 | 0.87 | 0.012 | 0.092", "0.50 | 1.74 | 0.046 | 0.041", "0.75 | 2.61 | 0.103 | 0.010", "1.00 | 3.48 | 0.181 | 0.000", "1.91 | 6.66 | (0.629) | 0.154", "2.78 | 9.69 | (1.255) | 0.625", "3.61 | 12.56 | (2.081) | 1.418", "4.45 | 15.51 | – | 2.604"]}, "host_crystal": {"primitive_cell_Å": ["2.7734 -2.7734 0.0000", "-2.7734 0.0000 -2.7734", "2.7734 2.7734 0.0000"], "supercell_matrix": [[3, 6, 3], [3, 0, 3], [3, 0, -3]], "nearest_image_Å": 16.6, "means_over_directions_in_HSE06": {"optical_permittivity": 12.37, "static_permittivity": 12.4}, "masses_of_one_band_and_valley_in_HSE06": {"electron": {"density_of_states": 0.33, "harmonic_mean": 0.26}, "hole": {"density_of_states": 0.46, "harmonic_mean": 0.16}}}, "notes_on_the_results": {"notes_with_values_in_HSE06_unless_they_name_another_method": ["The search for starts, in HSE06 or r²SCAN, met a state well under its own lowest Pt_Si(0), at this charge or another, in which the host had rearranged further or another defect had formed. That state wasn't taken as a start.", "Pt_Si(0) has parallel spins that are shared among several atoms, which a hybrid's single determinant may favour too much.", "In the search for starts Pt_Si(0) had another spin within 0.1 eV, so its spin is undecided.", "At the other charge's structure Pt_Si(0) has a lower electronic state than the one whose values are given: by 0.09 eV in r²SCAN (net spin 1 μB).", "The search for starts, in HSE06 or r²SCAN, met a state well under its own lowest Pt_Si(-1), at this charge or another, in which the host had rearranged further or another defect had formed. That state wasn't taken as a start.", "The search's lowest Pt_Si(-1) in HSE06 had three unpaired electrons. A distorted one with a single unpaired electron was chosen by hand instead, as the likelier real state.", "At the other charge's structure Pt_Si(-1) has a lower electronic state than the one whose values are given: by 0.06 eV in HISS (net spin 3 μB).", "In DD-r²SCAN the level stops moving along the line before it reaches the conduction band. An excited state, which an extended curve may follow, or other motions could still take it there, so this doesn't show that electrons are captured slowly.", "In DD-r²SCAN and r²SCAN the carrier changes its orbital on the defect between the minima. The curves keep to one orbital, so barriers beyond that change are less sure."]}, "run_times": ["HSE06 relaxation and search for lower electronic states in our DFT code, 3 runs (216 atoms): 40 to 67 s each on one H200.", "HSE06 in our DFT code: both charges' relaxations, the points of both curves, and the searches for lower electronic states (216 atoms): 475 s on one H200.", "HSE06 relaxation of the perfect supercell, and band edges in the primitive cell, in our DFT code (216 atoms): 20 s on one H200.", "HSE06 electron–phonon couplings with the band edges in our DFT code (216 atoms): 368 s on one H200.", "DD-r²SCAN in our DFT code: both charges' relaxations, the points of both curves, and the searches for lower electronic states (216 atoms): 1,370 s on one H200.", "DD-r²SCAN relaxation of the perfect supercell, and band edges in the primitive cell, in our DFT code (216 atoms): 24 s on one H200.", "HISS in our DFT code: both charges' relaxations, the points of both curves, and the searches for lower electronic states (216 atoms): 611 s on one H200.", "HISS relaxation of the perfect supercell, and band edges in the primitive cell, in our DFT code (216 atoms): 24 s on one H200.", "r²SCAN in our DFT code: both charges' relaxations, the points of both curves, and the searches for lower electronic states (216 atoms): 6,564 s on 32 vCPUs (AMD EPYC).", "r²SCAN relaxation of the perfect supercell, and band edges in the primitive cell, in our DFT code (216 atoms): 63 s on 32 vCPUs (AMD EPYC)."]}